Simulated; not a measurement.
{"fragment": "Hf(CpH)CpCl", "formula": "HfC10H11Cl", "abbreviations": {"CpH": "cyclopentadiene, C5H6", "Cp": "cyclopentadienyl, C5H5"}, "face": "HfN(100)", "about": "Part of a network of reactions for the thermal atomic layer deposition of HfN on itself. The slab was cut from the crystal at rev-vdW-DF2's lattice (a = 4.529 Å), and is 6.9 Å thick, with its lowest 50% of atoms held and Hf and N outermost. In rev-vdW-DF2 it had the lowest surface energy of 6 endings with the film's own formula, of 6 low-index faces that aren't polar, each in its smallest cell. In rev-vdW-DF2's tests of this slab with Cl, CO and an adatom, a finer k-mesh than the energies' moved an energy of adsorption by up to 0.02 eV (1.1%), a wider cell (where the site was the same) by 0.01 eV (0.6%), and more held layers by 0.07 eV (3.0%), where the percentages are of those energies' mean size. Its low work function can bring the program's warning of density in the vacuum, but 7.5 Å more vacuum moved the energies of NH₃, NH₂ and Br by at most 0.001 eV (0.1% of their binding). Vibrations are taken on a rigid slab, so by the reduced mass the stretch of a bond to one of its N, other than H's, can be a quarter or more too low.", "method": "Plane-wave PAW DFT. rev-vdW-DF2 made the structures and vibrations, from starts that learned potentials proposed, and r²SCAN+rVV10, optB88-vdW and RPBE are single points on those structures. optB88-vdW is close kin to rev-vdW-DF2, so their agreement shows little, and RPBE has no dispersion, so it binds large fragments too weakly. A star marks what is adsorbed. Each fragment is alone in its cell on a clean face, where a film that grows is crowded and rough. Energies are electronic, with no zero-point energy unless they say so. The slab is Hf60N60, with its lowest 60 atoms held, in a cell of 1.54 nm² by 25 Å, with a dipole correction. Its k-mesh is 2×2 shifted for structures and 3×3 shifted for energies, which are extrapolated from a Gaussian smearing of 0.2 eV. Each energy had a search for lower electronic states. rev-vdW-DF2's also tested for a magnet, and the other methods have spin only where it found one. Free molecules and solids were relaxed in rev-vdW-DF2 too, in cells and meshes of their own, and each method has one cutoff for them and the slab. Atoms count as bonded within 1.22 times the sum of their covalent radii plus 0.1 Å, and hollows of different stacking aren't told apart. Wavenumbers are with the slab held still, so by the reduced mass the stretch of a bond to one of its atoms is too low, by up to about half where that atom is much the lighter.", "search": "The learned potential PET-MAD relaxed 112 starts, which were made by docking it at random sites. It then tried 96 changes to the lowest. Another learned potential relaxed 144 more starts. DFT relaxed 4 of the proposed structures.", "known_errors": ["Against 9 binding energies of H, O and small molecules on Ru, Rh and Ir, derived from measurements, the mean absolute error was 0.33 eV (29% of the mean size) in rev-vdW-DF2, 0.49 (43%) in r²SCAN+rVV10, 0.33 (29%) in optB88-vdW and 0.29 (25%) in RPBE. In rev-vdW-DF2, all of them were too strong. RPBE's error is mostly that of NH₃ and two alkanes, which it binds too weakly or not at all. In rev-vdW-DF2, 7 differences between them of over 0.2 eV (0.61 on average) were 25% off, and 100% had the right sign. So rev-vdW-DF2 missed our pass mark (0.2 eV and 25%, with differences under 50% off and 85% right in sign). Trends between faces are barely tested. No measured case had a halogen, a precursor or a large ligand, or was on Mo or a compound.", "In all 26 whole reactions that were checked against tabulated enthalpies (of metal halides, carbonyls and RuO₄), all four methods put the way from the gaseous precursor to the film too far uphill, by a mean 1.6 to 1.9 eV a molecule (47% to 57% of the mean size). Their spread doesn't show this error, and how it's shared among the steps is unknown.", "A random 75 early fragments were searched again, about three times as hard and from another seed. In rev-vdW-DF2 that found a state over 0.1 eV lower (3% of a mean formation energy) in 6 of them, by at most 0.8 eV. The larger ones among them had had about 50 to 65 starts on PET-MAD, where later ones have 112."], "first_starts_that_became_something_else_on_PET-MAD": {"HfH(cyclo[CCH2CHCHCH])CpCl*": 1, "HfH(cyclo[CCHCH2CHCH])CpCl*": 1}, "formation_energy_eV": {"reaction": "Hf(solid) + 10 CH4(g) + HCl(g) → Hf(CpH)CpCl* + 15 H2(g)", "rev-vdW-DF2": 6.55, "r²SCAN+rVV10": 7.24, "optB88-vdW": 6.19, "RPBE": 10.0, "range": "3.81 eV, 51% of their mean size (1.05 eV without RPBE)", "signs": "agree"}, "in_rev-vdW-DF2": {"bonded": "Hf to 4 Hf and 1 N; C to 1 Hf (×2); H to 1 Hf; Cl to 1 Hf", "bonds_to_the_slab_Å": {"Hf1–N(s)": [2.3], "Hf1–Hf(s)": [3.25, 3.27, 3.38, 3.39], "C11–Hf(s)": [2.39], "H12–Hf(s)": [2.23], "C15–Hf(s)": [2.75], "Cl23–Hf(s)": [2.55]}, "own_bonds_Å": {"Hf1–C2": 2.23, "C2–C4": 1.47, "C4–C6": 1.35, "C6–C8": 1.51, "Hf1–C11": 2.41, "C2–C11": 1.52, "C8–C11": 1.55, "Hf1–C13": 2.5, "Hf1–C15": 2.54, "C13–C15": 1.44, "Hf1–C17": 2.57, "C15–C17": 1.42, "Hf1–C19": 2.53, "C17–C19": 1.41, "Hf1–C21": 2.5, "C13–C21": 1.41, "C19–C21": 1.43, "Hf1–Cl23": 2.56}, "bader_charge_e": -0.62, "bader_charges_e": {"Hf1": 1.73, "C2": -0.32, "C4": -0.06, "C6": -0.06, "C8": 0.03, "C11": -0.51, "C13": -0.18, "C15": -0.3, "C17": -0.11, "C19": -0.14, "C21": -0.13, "Cl23": -0.71}, "work_function_eV": {"clean": 2.87, "with_it": 3.08}, "d_band_centre_of_the_bonded_atoms_when_clean_eV": 1.44, "largest_move_of_a_slab_atom_Å": 0.16, "wavenumbers_cm-1": "46 54 62 79 95 103 111 122 145 152 183 219 244 250 254 261 290 354 390 537 589 593 661 695 740 773 777 790 814 818 833 869 882 896 901 911 928 968 987 1000 1016 1040 1051 1057 1087 1096 1109 1148 1211 1229 1250 1319 1336 1355 1407 1419 1422 1559 2768 2814 2888 2965 2976 3067 3099 3132 3136 3146 3155", "poses_and_their_eV_above_it_on_the_structures_mesh": [["Hf to 4 Hf and 1 N; C to 1 Hf (×2); H to 1 Hf; Cl to 1 Hf", 0.0], ["Hf to 4 Hf and 1 N; C to 1 Hf (×2); H to 1 Hf (×2); Cl to 1 Hf", 0.01], ["Hf to 4 Hf and 1 N; C to 1 Hf (×3); H to 1 Hf; Cl to 1 Hf", 0.08], ["Hf to 4 Hf and 1 N; C to 1 Hf (×2); H to 1 Hf; Cl to 1 Hf", 0.29]], "structure_Å": "Hf1 0.00 0.00 2.36; C2 1.94 -0.13 3.44; H3 2.63 0.73 3.39; C4 1.77 -0.82 4.73; H5 1.63 -0.29 5.68; C6 1.79 -2.16 4.60; H7 1.65 -2.88 5.42; C8 2.06 -2.58 3.18; H9 3.03 -3.11 3.09; H10 1.28 -3.27 2.80; C11 2.07 -1.23 2.41; H12 3.06 -1.09 1.91; C13 -0.80 2.27 3.02; H14 -0.43 3.17 2.55; C15 -1.99 1.55 2.63; H16 -2.79 1.94 1.99; C17 -2.20 0.52 3.59; H18 -3.01 -0.21 3.57; C19 -1.15 0.57 4.54; H20 -1.01 -0.12 5.37; C21 -0.30 1.66 4.19; H22 0.58 1.98 4.74; Cl23 -1.21 -2.26 2.51; Hf(s) 1.11 1.91 -0.05; Hf(s) 1.88 -1.24 0.02; Hf(s) -2.05 1.13 -0.09; Hf(s) -1.26 -2.05 -0.03; N(s) -0.09 -0.08 0.06"}, "run_times": ["a search for a fragment's poses with the learned potential PET-MAD (143 atoms): 1,155 s on 16 vCPUs (Intel Xeon).", "relaxations with a learned potential, and not DFT (143 atoms): 32 s on one shared H100.", "rev-vdW-DF2 relaxation of a slab, 5 runs (120 to 143 atoms): 125 to 3,047 s each on 16 vCPUs (AMD EPYC, Intel Xeon).", "a run of the DFT code that needed more memory, 3 runs (120 to 143 atoms): 303 to 1,107 s each on 16 vCPUs (AMD EPYC, Intel Xeon).", "rev-vdW-DF2 single point on a slab, with a search for lower electronic states, 3 runs (120 to 143 atoms): 810 to 928 s each on 32 vCPUs (AMD EPYC, Intel Xeon).", "r²SCAN+rVV10 single point on a slab, with a search for lower electronic states, 2 runs (120 to 143 atoms): 644 to 899 s each on 16 vCPUs (AMD EPYC, Intel Xeon).", "optB88-vdW single point on a slab, with a search for lower electronic states, 2 runs (120 to 143 atoms): 219 to 324 s each on 16 vCPUs (AMD EPYC, Intel Xeon).", "RPBE single point on a slab, with a search for lower electronic states, 2 runs (120 to 143 atoms): 159 to 162 s each on 16 vCPUs (AMD EPYC).", "rev-vdW-DF2 single point on a slab, with a search for lower electronic states (120 atoms): 70 s on 16 vCPUs (AMD EPYC).", "rev-vdW-DF2 force constants of an adsorbate by finite differences in the DFT code, 4 runs (143 atoms): 1,948 to 2,686 s each on 16 vCPUs (AMD EPYC, Intel Xeon)."]}